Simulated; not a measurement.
{"formula": "HfZr2Sb3", "space_group": "Cmcm", "property": "magnetic ground state among collinear orders", "method": {"name": "r²SCAN", "program": "dft", "known_error": "On metals with no moment on V to Ni or in an f shell in our tests, it told rightly whether a magnet has a net moment or is an antiferromagnet in 4 of 7, gave moments to 7 of 18 that have no magnetic order, and made weak magnets' moments several times too large. Its competing phases and elements may have used any of our builds. Put on one zero, their energies agreed within 0.13 meV per atom in nine of ten, but about one magnetic run in fifty ended in another state."}, "notes": ["The moments are spins alone, and a site's is that within a sphere whose radius is about 0.4 of its atom's shortest bond.", "The values with spin–orbit coupling rest on a further run, with no atom moved and the spins started along c. All the others leave it out."], "caution": "Some of these results are doubtful; see the notes after them.", "structure": {"cell": {"a": 3.832, "b": 10.459, "c": 14.059}, "sites": [["Hf", "4c", 0, 0.1197, 0.25], ["Zr", "8f", 0, 0.4282, 0.1079], ["Sb", "4c", 0, 0.83, 0.25], ["Sb", "8f", 0, 0.1415, 0.0497]], "relaxed_in": "r²SCAN", "starting_structure": "a calculated one, made by putting other elements into a structure from the Materials Project or the Crystallography Open Database and relaxing it with the learned potential PET-OMat"}, "values": {"magnetic_order": "ferromagnetic", "kind_of_order_is_decided_in_this_method": false, "net_moment_μB_per_formula_unit": 0.18, "magnetisation_T": 0.015, "site_moments_μB": {"Hf": 0.03, "Zr": 0.04}, "spin_polarisation_at_fermi_level_percent": -16, "with_spin_orbit": {"net_spin_moment_μB_per_formula_unit": 0.36}, "without_it_on_the_same_k_points": {"net_spin_moment_μB_per_formula_unit": 0.41}, "list_of_orders": [{"order": "parallel spins", "energy_meV_per_magnetic_atom": 0}, {"order": "no moments", "energy_meV_per_magnetic_atom": 0.3}]}, "ground_state": {"method": "r²SCAN", "program": "dft", "energy_above_hull_meV_per_atom": 0}, "notes_on_the_results": {"notes": ["By their coarse meshes of k-points, the list's energies can be several meV off.", "The polarisation is averaged over about 0.1 eV, and is negative since it favours the minority spin.", "The magnetic order is undecided, since the lowest states are too close to rank with confidence. The values are for one of them. DFT often gives a metal weak moments that the real one lacks, so this one's may not be real.", "This is the lowest state found from seven collinear starts. The list's distances and energies, per Hf or Zr atom, are from rougher runs with fewer k-points, on the structure relaxed from parallel spins. With the full k-points, and relaxed only where that promised a gain, the best other state lies 0.1 meV per Hf or Zr atom higher.", "Its states at the Fermi level have no value with spin–orbit coupling, since the ground state and the further runs with it and without it don't all have the same net moment, which may or may not be the coupling's doing."]}}